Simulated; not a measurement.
{"formula": "AgZnInF6", "space_group": "P-31c", "property": "band gap under pressure", "method": {"name": "r²SCAN, from cells of slightly less and more volume with the shape and atoms relaxed, at 0 K", "program": "dft", "known_error": "In our tests of r²SCAN on nine mostly stiff crystals without moments, the gap's dE/d ln V was on average 1.0 eV from the measured one and its dE/dP 7 meV per GPa, though a soft crystal's error per GPa can be many times that."}, "notes": ["The remaining notes are on the crystal's structure and ground state.", "r²SCAN puts Cu's and Ag's filled d levels too high, so such a compound's gap is typically 1 to 2 eV too narrow, and can close."], "structure": {"cell": {"a": 5.514, "c": 9.975}, "sites": [["Ag", "2b", 0, 0, 0], ["Zn", "2c", "1/3", "2/3", 0.25], ["In", "2d", "2/3", "1/3", 0.25], ["F", "12i", 0.0069, 0.3722, 0.1404]], "relaxed_in": "r²SCAN", "starting_structure": "a calculated one from the Alexandria database"}, "values": {"gap_slope_with_pressure_meV_per_GPa": -95.9, "gap_slope_with_log_volume_eV": 3.97, "least_direct_gap_slope_with_log_volume_eV": 3.97, "hydrostatic_bulk_modulus_GPa": 41.4}, "ground_state": {"method": "r²SCAN", "program": "dft", "energy_above_hull_meV_per_atom": 37, "band_gap_eV": 2.02, "magnetic_order": "none"}, "notes_on_the_results": {"notes": ["With 2% less and more volume (steps of 0.02 in ln V), and the shape and atoms relaxed, the pressure changes by +0.87 and −0.79 GPa, which is a bulk modulus of 41.4 GPa. Each 1% of volume changes a by 0.03% and c by 0.94%.", "The r²SCAN gap changes by −77 meV when squeezed and by +82 meV when stretched, so dE/d ln V is 3.97 eV and dE/dP is −95.9 meV per GPa.", "The gap stays direct, so the least direct gap has nearly the same slope."]}, "run_times": {"this_property": ["r²SCAN relaxation in a fixed cell, 5 runs (18 atoms, 196 k-points): from 8 s (2 steps) to 15 s (4 steps) on 16 vCPUs (AMD EPYC), summing to 56 s.", "r²SCAN single point with band energies, 3 runs (18 atoms, 48 k-points, bands at 30 k-points): 13 to 17 s each on 4 vCPUs (AMD EPYC), summing to 44 s.", "Together these used 18 vCPU-minutes."]}}